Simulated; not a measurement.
{"formula": "CuBSe2", "space_group": "C2/m", "property": "band gap", "method": {"name": "HSE06, without phonons or spin–orbit coupling", "program": "dft", "known_error": "In our tests HSE06 closed several narrow gaps, of up to 0.3 eV, and an optical one of 0.75 eV. A zero can also be false where the real crystal has a lower symmetry."}, "notes": ["The calculation keeps the crystal's symmetry, so it could miss a gap that needs orbitals or charges to order, or atoms to pair.", "The remaining notes are on the crystal's structure and ground state.", "r²SCAN puts Cu's and Ag's filled d levels too high, so such a compound's gap is typically 0.6 to 1.1 eV too narrow, and can close."], "values": {"band_gap_eV": 0.0}, "structure": {"cell": {"a": 10.091, "b": 7.264, "c": 4.068, "beta": 95.25}, "sites": [["Cu", "4e", 0.25, 0.25, 0], ["B", "4i", 0.0398, 0, 0.3288], ["Se", "4g", 0, 0.2218, 0], ["Se", "4i", 0.2452, 0, 0.3774]], "relaxed_in": "r²SCAN", "starting_structure": "a calculated one from the Alexandria database"}, "ground_state": {"method": "r²SCAN", "program": "dft", "energy_above_hull_meV_per_atom": 99, "band_gap_eV": 0.0, "magnetic_order": "none"}, "notes_on_the_results": {"notes": ["The valence and conduction bands overlap, by at least 0.68 eV.", "The remaining notes are on the crystal's structure and ground state.", "Another structure of this formula, one from the Materials Project in space group I-42d, lies 57 meV per atom below the crystal."]}, "run_times": {"this_property": ["HSE06 single point with band energies (8 atoms, 135 k-points, bands at 12 k-points): 4.9 min on 16 vCPUs (AMD EPYC).", "HSE06 single point (8 atoms, 135 k-points): 82 s on 16 vCPUs (AMD EPYC).", "Together these used 1.7 vCPU-hours."]}}